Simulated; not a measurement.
{"formula": "Sr5W3O14", "space_group": "Cc", "property": "effective masses", "method": {"name": "r²SCAN without spin–orbit coupling or phonons, as the bare bands' conductivity masses, averaged over each edge's carriers at 300 K", "program": "The DFT code and BoltzTraP2 26.3.1", "known_error": "We have no test on bands as narrow as its holes', whose masses depend strongly on the functional, and whose real carriers often hop as small polarons, while in our tests the electrons' masses of 12 semiconductors were 8% off HSE06's."}, "notes": ["A carrier's mass is the harmonic mean over directions.", "The distance to the next band is the least at one k-point, among the states within 0.1 eV of the edge.", "Spin–orbit coupling on its heavy atoms can change the masses markedly.", "Coordinates of k are in the reciprocal axes of the conventional cell.", "The remaining notes are on the crystal's structure and ground state.", "The crystal's structure is within 0.1 Å of space group Aea2.", "The gap in r²SCAN is typically 20 to 30% too narrow, by our tests."], "structure": {"cell": {"a": 10.821, "b": 10.727, "c": 10.876, "beta": 89.99}, "sites": [["Sr", "4a", 0, 0.0003, 0], ["Sr", "4a", -0.0001, 0.5004, 0.0533], ["Sr", "4a", 0.0041, 0.2516, 0.278], ["Sr", "4a", 0.2417, 0.2637, 0.5362], ["Sr", "4a", 0.241, 0.2364, 0.0174], ["W", "4a", 0.2428, 0.4916, 0.7743], ["W", "4a", 0.2428, 0.0086, 0.779], ["W", "4a", 0.484, 0.25, 0.2766], ["O", "4a", 0.0111, 0.2049, 0.6122], ["O", "4a", 0.011, 0.2952, 0.941], ["O", "4a", 0.1266, 0.1275, 0.8214], ["O", "4a", 0.1267, 0.3724, 0.7321], ["O", "4a", 0.1522, 0.431, 0.4026], ["O", "4a", 0.1528, 0.0682, 0.1505], ["O", "4a", 0.1703, 0.3878, 0.168], ["O", "4a", 0.1709, 0.1121, 0.3854], ["O", "4a", 0.336, 0.39, 0.8854], ["O", "4a", 0.3364, 0.1103, 0.6681], ["O", "4a", 0.3531, 0.4316, 0.6521], ["O", "4a", 0.3535, 0.0695, 0.9011], ["O", "4a", 0.3748, 0.1286, 0.2324], ["O", "4a", 0.3746, 0.3712, 0.3209]], "relaxed_in": "r²SCAN", "starting_structure": "a calculated one from the Materials Project"}, "values": {"electron_mass_mₑ": 1.8, "electron_masses_by_direction_mₑ": {"along a": 1.2, "along b": 1.3, "along c": 19}, "electron_density_of_states_mass_mₑ": 2.4, "effective_density_of_conduction_states_at_300_K_per_cm3": 9.5e+19, "conduction_bottom_at": "Γ", "distance_to_the_next_conduction_band_eV": 0.0, "hole_mass_mₑ": 4.0, "hole_masses_by_direction_mₑ": {"along b": 2.7, "along a": 3.0, "along c": 22}, "hole_density_of_states_mass_mₑ": 4.6, "effective_density_of_valence_states_at_300_K_per_cm3": 2.5e+20, "valence_top_at": "zone-boundary point k = (1, 0, 0)", "distance_to_the_next_valence_band_eV": 0.0}, "ground_state": {"method": "r²SCAN", "program": "dft", "energy_above_hull_meV_per_atom": 65, "magnetic_order": "none"}, "run_times": {"this_property": ["r²SCAN single point with band energies, 5 runs (44 atoms, 18 k-points): from 42 s (bands at 33 k-points) to 3.5 min (bands at 320 k-points) on 16 vCPUs (AMD EPYC), summing to 12 min.", "BoltzTraP2, band interpolation and Boltzmann transport (44 atoms, 8 bands, 418 irreducible k-points): 3 s on 4 vCPUs (Intel Xeon).", "Together these used 3.1 vCPU-hours."]}}